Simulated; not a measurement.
{"formula": "GaTeBr", "space_group": "Cmc2_1", "property": "spin–orbit splittings at the band edges", "method": {"name": "r²SCAN with spin–orbit coupling", "program": "dft", "known_error": "In our tests on 11 semiconductors with no atom heavier than tellurium, r²SCAN's split-off energies were typically 5% under the measured ones (in Carrier and Wei, arXiv:cond-mat/0403409), while its gaps are usually too narrow, and its spin splittings have had only one test against measurement (Sakano et al., arXiv:1205.3005)."}, "notes": ["The bands, and so the gap, were made self-consistent with spin–orbit coupling, with no atom moved.", "Coordinates of k are in the reciprocal axes of the conventional cell.", "The remaining notes are on the crystal's structure and ground state.", "The gap in r²SCAN+rVV10 is typically 20 to 30% too narrow, by our tests.", "With spin–orbit coupling a gap in r²SCAN+rVV10 is usually too narrow, so it needn't be nearer the real one than the gap without."], "caution": "Some of these results are doubtful; see the notes after them.", "structure": {"cell": {"a": 4.091, "b": 15.188, "c": 5.965}, "sites": [["Ga", "4a", 0, 0.1909, 0], ["Te", "4a", 0, 0.3391, 0.2284], ["Br", "4a", 0, 0.0721, 0.2481]], "relaxed_in": "r²SCAN+rVV10", "starting_structure": "a calculated one from the Alexandria database"}, "values": {"r²SCAN_gap_without_the_coupling_eV": 2.45, "r²SCAN_gap_with_the_coupling_eV": 2.22, "valence_top_at": "near k = (0.01, 0.04, 0)", "conduction_bottom_at": "near k = (0.01, 0.04, 0.38)", "valence_spin_splitting_meV": 42, "valence_spin_splitting_coefficient_α_eV_Å": 0.99, "conduction_spin_splitting_meV": 33}, "ground_state": {"method": "r²SCAN+rVV10", "program": "dft", "energy_above_hull_meV_per_atom": 0, "magnetic_order": "none"}, "notes_on_the_results": {"notes": ["Without the coupling, the valence edge at Γ has three levels within 191 meV. With it, the second pair of levels there lies 130 meV lower than the first, and the third 684 meV lower. The closest fit to one threefold level has a split-off energy of 604 meV. That doesn't count as a value, since without the coupling another level lies only 285 meV beyond them, and may be among those pairs.", "Without the coupling, the conduction edge isn't a threefold level that lies clear of the other bands, so it gets no split-off energy.", "Spins at the valence edge: the band's two branches lie 42 meV apart. The edge lies 0.027 Å⁻¹ from Γ, where time reversal makes them meet, and 11 meV higher than the band there. Near Γ they part by 2αk, with a linear coefficient α of 0.99 eV Å along [1 0 0] and next to nothing across it. The edge's offset is partly in a direction with less splitting, and parts the levels only as 0.021 Å⁻¹ would at the largest α. The spins keep mostly to one axis, along [0 1 0]. Their component along it makes up 100% of their squared length, with each direction of k weighted by its splitting squared. Rashba's pattern makes up 50% of the spins' squared length, with the same weights.", "Spins at the conduction edge: the band's two branches lie 33 meV apart. The edge lies 0.134 Å⁻¹ from the zone-boundary point k = (0, 0, 0.5), where time reversal makes them meet, and 134 meV lower than the band there. That is more than the splitting, so the edge has been moved by something else, and no linear coefficient describes it.", "The remaining notes are on the crystal's structure and ground state.", "The crystal's relaxation moved far from the starting structure.", "The crystal's relaxation began in space group P1 with 6 atoms in the primitive cell, and ended within 0.03 Å of the higher symmetry of space group Cmc2_1."]}, "run_times": {"this_property": ["r²SCAN single point, 2 runs (6 atoms): 14 s (48 k-points) and 26 s (216 k-points) on 4 vCPUs (Intel Xeon).", "r²SCAN single point with band energies, 2 runs (6 atoms, 48 k-points): 19 s (bands at 38 k-points) and 30 s (bands at 185 k-points) on 4 vCPUs (Intel Xeon).", "r²SCAN+SOC single point with band energies (6 atoms, 48 k-points, with a search for the band edges over many further k-points): 22 s on 16 vCPUs (Intel Xeon).", "Together these used 12 vCPU-minutes."]}}